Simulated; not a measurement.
{"formula": "Mg2AgAuGa", "space_group": "P2_1/m", "property": "Mössbauer parameters", "of": {"nucleus": "197Au"}, "method": {"name": "r²SCAN", "program": "dft", "known_error": "Those of linear gold(I) were 11 to 38% too small, and those of square-planar gold(III) up to 1.9 mm/s off, most of all where the measured one is near zero."}, "notes": ["Spin–orbit coupling is left out, which can move the gradients at and beside Au. In our tests it moved some heavy elements' by next to nothing, and Bi's in Bi₂Se₃ by over half.", "The line was fitted to shifts from −1.47 to +2.45 mm/s, so one outside that range may be further off."], "values": {"sites": {"Au": {"isomer_shift_mm_per_s": null, "quadrupole_splitting_mm_per_s": 1.21, "Vzz_1e21_V_per_m2": 11.4, "asymmetry": 0.11, "Vzz_axis": "at 38° to its shortest bond (to Ga)"}}}, "structure": {"cell": {"a": 5.955, "b": 4.365, "c": 7.518, "beta": 111.21}, "sites": [["Mg", "2e", 0.0278, 0.25, 0.1956], ["Mg", "2e", 0.6088, 0.25, 0.4162], ["Ag", "2e", 0.1025, 0.25, 0.6151], ["Au", "2e", 0.653, 0.25, 0.8044], ["Ga", "2e", 0.3385, 0.25, 0.9829]], "relaxed_in": "r²SCAN", "starting_structure": "a calculated one from the Alexandria database"}, "ground_state": {"method": "r²SCAN", "program": "dft", "energy_above_hull_meV_per_atom": 41, "magnetic_order": "none"}, "notes_on_the_results": {"notes": ["The parameters are for atoms at rest. Velocities are for the γ ray of 77.3 keV. The splitting has the sign of eQVzz, for the ground level's tabulated quadrupole moment Q of +547 mb (Stone, IAEA, INDC(NDS)-0833, 2021).", "At Au the isomer shift comes out as +4.20 mm/s.", "By Löwdin's projections in the DFT code, Au's d orbitals hold 9.71 electrons, and dxy + dx²−y² − (dxz + dyz)/2 − dz² is −0.02, with z along the axis of Vzz. These counts move charge from anions to cations, so they compare only between sites with like neighbours, and to about 0.03 electron. A positive imbalance makes Vzz more positive, but uneven p orbitals, which aren't counted, often outweigh it.", "The isomer shift is against a source in Pt, from the density at the nucleus by a straight line that is fitted to the measured shifts of 12 sites. It misses those by nearly a fifth of their range, so the shift isn't given as a value."]}, "run_times": {"this_property": ["r²SCAN single point with electric field gradients (10 atoms, 2,178 k-points): 99 s on 16 vCPUs (Intel Xeon).", "r²SCAN single point with electric field gradients on a coarser k-mesh as a check (10 atoms, 1,080 k-points): 3.0 min on 4 vCPUs (Intel Xeon).", "r²SCAN single point (10 atoms, 490 k-points): 18 s on 16 vCPUs (AMD EPYC).", "Together these used 43 vCPU-minutes."]}}